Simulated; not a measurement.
{"subject": "Segregation of Na to the coincidence interface of Cu(111) with Ru(0001)", "series": ["Guests at the coincidence interface of Cu(111) with Ru(0001), in which the guest changes", "Na at the interfaces of Cu (fcc), in which the other material or the faces that meet changes"], "method": "Plane-wave PAW r²SCAN, at a cutoff of 450 eV, with no spin–orbit coupling, zero-point energy or entropy. The periodic cell has 139 sites and one guest for every 0.72 nm² of the interface, 9.1 Å from its images. Its size is fixed, and its second interface, whose atoms are held, is 14.7 Å away across the Cu. The learned potential PET-MAD proposed forms at the interface from 25 starts. r²SCAN relaxed 7 of those forms, mostly the likeliest to be lowest. The perfect crystal, in a cell of 108 sites, was searched likewise. The starts had the guest both on sites and in holes, and an atom that it replaces goes to the perfect crystal. A guest beside a vacancy wasn't tried, and a large one may lie lower there. Nor was it tried on the sites of the Ru or inside that, where it may lie lower. Relaxations ran to 0.015 eV/Å, looser than the program's default, on 6 k-points with a Gaussian smearing of 0.25 eV. Each energy is a single point on 35 k-points, at a smearing of 0.15 eV, with a search for lower electronic states, extrapolated to no smearing. In those the program solves a few k-points and interpolates to the rest, which isn't its default, and the search's trials take a coarser mesh. The other cells' meshes are about as dense. The other methods are such single points on r²SCAN's lowest structures, scaled to their own volume of Cu: PBEsol (360 eV, lengths × 0.9964) and RPBE (360 eV, lengths × 1.0269). Neighbours are an element's atoms up to 1.25 times as far as its nearest. A segregation energy is a form's energy less that of the guest's lowest form in the perfect crystal, so a negative one means that the interface binds it. Whether the guest would dissolve or precipitate isn't tested.", "known_errors": "In our tests on 6 cases at interfaces, twice the area moved the lowest segregation energy by 0.04 eV on average (8% of the mean size, and at most 0.11 eV), and the change in the work of separation by 0.07 eV on average (8% of the mean size, and at most 0.18 eV). Harder searches on other potentials found a form over 0.05 eV lower, in the bulk or at the interface, in none of 20 random cases, and on the faces in 4 of 20. None of those tests had a compound wire or SiO2. ", "lab_check": "Too few measurements could be compared to pass or fail our segregation energies at interfaces. Against the only one, a loosely measured enthalpy at Al's interface with Al₂O₃, r²SCAN bound the guest too weakly, by 57% of the measured size.", "clean_interface": {"method": "r²SCAN", "surface_cells_of_wire_and_partner": [13, 12], "angle_between_their_shortest_lattice_vectors_deg": 16.1, "wire_strain_percent": 0, "partner_principal_strains_percent": [-2.7, -2.7], "wire_thickness_A": 14.7, "partner_thickness_A": 8.7, "wire_atoms_in_a_full_layer": 13, "wire_atoms_added_at_the_interface": 0, "wires_outer_layers": [{"atoms": 13, "spacing_from_the_partners_first_layer_A": 2.29}], "pairs_across_the_interface": {"Cu-Ru": {"shortest_A": 2.47, "within_3.34_A": {"pairs_per_nm2": 58.4, "mean_A": 2.85}}}, "work_of_separation_J_m2": 3.27, "work_of_parting_one_layer_within_the_wire_J_m2": 3.22, "found_by": "learned potentials' searches over translations and the number of the wire's atoms, with the lowest forms relaxed in r²SCAN. The orientation and termination were chosen, and the interface was kept sharp."}, "in_the_perfect_crystal": [{"form": "in place of Cu", "r²SCAN": {"site_without_the_guest": {"neighbours": "12 Cu at a mean 2.53 Å", "Voronoi_volume_A3": 11.4}, "guest_to_neighbours_A": {"Cu": [2.61, 2.61, 2.61, 2.61, 2.61, 2.61, 2.61, 2.61, 2.61, 2.61, 2.61, 2.61]}, "guest_Voronoi_volume_A3": 12.5, "largest_move_of_the_host_A": 0.08, "guest_Bader_charge_e": 0.74}}], "at_the_interface": [{"form": "in place of Cu, 1.2 Å from the plane (the roomiest site)", "such_places_per_nm2": 4.17, "r²SCAN": {"site_without_the_guest": {"neighbours": "9 Cu at a mean 2.52 Å and 1 Ru at a mean 2.47 Å", "Voronoi_volume_A3": 12.2}, "guest_to_neighbours_A": {"Ru": [2.51], "Cu": [2.57, 2.58, 2.6, 2.61, 2.61, 2.63, 2.63, 2.65, 2.66]}, "guest_Voronoi_volume_A3": 13.6, "largest_move_of_the_host_A": 0.23, "guest_Bader_charge_e": 0.74, "segregation_energy_eV": -0.26}}, {"form": "in place of Cu, 1.1 Å from the plane", "such_places_per_nm2": 4.17, "r²SCAN": {"site_without_the_guest": {"neighbours": "9 Cu at a mean 2.53 Å and 3 Ru at a mean 2.80 Å", "Voronoi_volume_A3": 12.2}, "guest_to_neighbours_A": {"Cu": [2.55, 2.56, 2.59, 2.59, 2.6, 2.65, 2.65, 2.66, 2.69], "Ru": [2.55, 3.04]}, "guest_Voronoi_volume_A3": 13.4, "largest_move_of_the_host_A": 0.42, "guest_Bader_charge_e": 0.74, "segregation_energy_eV": -0.13}}, {"form": "in place of Cu, 1.1 Å from the plane", "such_places_per_nm2": 4.17, "r²SCAN": {"site_without_the_guest": {"neighbours": "9 Cu at a mean 2.54 Å and 3 Ru at a mean 2.73 Å", "Voronoi_volume_A3": 12.2}, "guest_to_neighbours_A": {"Cu": [2.49, 2.59, 2.59, 2.6, 2.62, 2.63, 2.65, 2.66, 2.67], "Ru": [2.63, 2.89, 3.0]}, "guest_Voronoi_volume_A3": 13.3, "largest_move_of_the_host_A": 0.19, "guest_Bader_charge_e": 0.74, "segregation_energy_eV": -0.05}}, {"form": "in place of Cu, 3.2 Å from the plane", "such_places_per_nm2": 4.17, "r²SCAN": {"site_without_the_guest": {"neighbours": "12 Cu at a mean 2.54 Å", "Voronoi_volume_A3": 11.5}, "guest_to_neighbours_A": {"Cu": [2.57, 2.59, 2.59, 2.6, 2.6, 2.61, 2.61, 2.64, 2.64, 2.64, 2.65, 2.66]}, "guest_Voronoi_volume_A3": 12.6, "largest_move_of_the_host_A": 0.15, "guest_Bader_charge_e": 0.74, "segregation_energy_eV": -0.05}}, {"form": "in place of Cu, 1.1 Å from the plane", "such_places_per_nm2": 4.17, "r²SCAN": {"site_without_the_guest": {"neighbours": "9 Cu at a mean 2.54 Å and 3 Ru at a mean 2.81 Å", "Voronoi_volume_A3": 12.2}, "guest_to_neighbours_A": {"Cu": [2.51, 2.54, 2.58, 2.58, 2.62, 2.63, 2.66, 2.67, 2.68], "Ru": [2.61, 2.85, 3.25, 3.26]}, "guest_Voronoi_volume_A3": 13.2, "largest_move_of_the_host_A": 0.27, "guest_Bader_charge_e": 0.74, "segregation_energy_eV": -0.03}}, {"form": "in place of Cu, 3.2 Å from the plane", "such_places_per_nm2": 4.17, "r²SCAN": {"site_without_the_guest": {"neighbours": "12 Cu at a mean 2.53 Å", "Voronoi_volume_A3": 11.4}, "guest_to_neighbours_A": {"Cu": [2.56, 2.58, 2.58, 2.6, 2.61, 2.61, 2.61, 2.64, 2.64, 2.64, 2.64, 2.65]}, "guest_Voronoi_volume_A3": 12.6, "largest_move_of_the_host_A": 0.21, "guest_Bader_charge_e": 0.74, "segregation_energy_eV": -0.01}}, {"form": "in place of Cu, 3.3 Å from the plane (the tightest site)", "such_places_per_nm2": 1.39, "r²SCAN": {"site_without_the_guest": {"neighbours": "12 Cu at a mean 2.52 Å", "Voronoi_volume_A3": 11.3}, "guest_to_neighbours_A": {"Cu": [2.58, 2.58, 2.58, 2.58, 2.59, 2.6, 2.6, 2.6, 2.6, 2.62, 2.63, 2.63]}, "guest_Voronoi_volume_A3": 12.4, "largest_move_of_the_host_A": 0.11, "guest_Bader_charge_e": 0.74, "segregation_energy_eV": 0.06}}], "lowest_form": {"segregation_energy_eV": {"r²SCAN": -0.26, "PBEsol": -0.21, "RPBE": -0.22}, "agreement": "The methods agree on the sign. In r²SCAN, PBEsol and RPBE the interface binds the guest. They span 0.05 eV, or 19% of the largest."}, "cohesion": {"method": "The cell is parted between its two materials by 13 Å of vacuum, with a dipole correction, and relaxed. The change in the work of separation is the guest's energy on the faces less that in its lowest form at the interface (Rice and Wang's measure), so a positive one strengthens it and a negative one embrittles it. This is ideal brittle parting, with no plasticity, and it matters only as far as the guest gathers there. r²SCAN relaxed 7 of the potential's forms on the faces. The two materials stay joined at the cell's second interface.", "lab_check": "This sort missed its lab check, of the sign of a guest's effect on adhesion. With the guest in the lowest form that counted on either face, r²SCAN (in some cases r²SCAN+rVV10) had the right sign in 12 of 13 cases where it lowers a measured adhesion, and in 6 of 11 where it raises one (3 of 11 before we found values on oxides' faces unsound, and stopped counting them). With the guest kept on the wire's face those were 9 of 13 and 9 of 11. Most of the measurements are loose, and a bare face can be far more reactive than a real one.", "doubts": ["Some of these results are doubtful; see the notes after them."], "with_the_guest_on_the_face_of_the_wire": {"form": "added, 2.4 Å beyond the outermost plane of the face of Cu", "r²SCAN": {"guest_to_neighbours_A": {"Cu": [2.85, 2.86, 2.86]}, "largest_move_of_the_host_A": 0.05, "guest_Bader_charge_e": 0.82, "change_in_work_function_eV": -1.91, "segregation_energy_eV": -2.61}, "change_in_work_of_separation_eV_per_guest": {"r²SCAN": -2.35, "PBEsol": -2.49, "RPBE": -1.93}, "at_this_coverage": {"r²SCAN": {"J_m2": -0.52, "percent_of_the_clean_work": -16.0}}, "agreement": "The methods agree on the sign. In r²SCAN, PBEsol and RPBE it lowers the work of this parting, which isn't the easiest. They span 0.56 eV, or 22% of the largest."}, "with_the_guest_on_the_face_of_the_other_material": {"form": "added, 2.6 Å beyond the outermost plane of the face of Ru", "r²SCAN": {"guest_to_neighbours_A": {"Ru": [3.04, 3.04, 3.04]}, "largest_move_of_the_host_A": 0.03, "guest_Bader_charge_e": 0.83, "change_in_work_function_eV": -1.97, "segregation_energy_eV": -2.84}, "change_in_work_of_separation_eV_per_guest": {"r²SCAN": -2.58, "PBEsol": -2.74, "RPBE": -2.19}, "at_this_coverage": {"r²SCAN": {"J_m2": -0.57, "percent_of_the_clean_work": -17.6}}, "agreement": "The methods agree on the sign. In r²SCAN, PBEsol and RPBE it lowers the work of separation of the interface. They span 0.55 eV, or 20% of the largest."}, "notes_on_the_results": {"doubts": ["The clean Cu parts more easily within itself, so this isn't where the joint would break, and its own atoms may also gain by staying on the other face."]}}, "structure": {"about": "The lowest form at the interface, relaxed in r²SCAN, in Å, from the guest outwards. The interface is normal to z.", "cell": [[8.849, 2.189, 0.0], [-6.32, 6.568, 0.0], [0.0, 0.0, 23.36]], "atoms": "Na 0.00 0.00 0.00; Ru -0.23 0.35 2.47; Cu -0.04 -1.48 -2.10; Cu 1.37 -2.18 0.04; Cu -1.30 -2.25 0.07; Cu 1.25 0.83 -2.13; Cu 2.60 0.23 -0.02; Cu -1.35 0.80 -2.11; Cu 1.13 2.38 -0.06; Cu -1.45 2.22 0.01; Cu -2.66 -0.01 0.04; Ru 0.38 -2.23 2.34; Ru 2.29 -0.46 2.35; Cu 2.47 -1.36 -2.02; Ru -2.13 -1.47 2.34; Cu -2.53 -1.41 -2.01; Ru 1.71 2.12 2.34; Cu -0.11 2.97 -2.05; Ru -2.73 1.07 2.32; Ru -0.81 2.89 2.34; Cu 3.76 -2.04 0.08; Cu 1.21 -3.61 -2.01; Cu 1.22 -0.69 -4.12; Cu -1.33 -3.63 -2.01; Cu -1.30 -0.69 -4.11; Cu 2.48 2.99 -2.05; Cu 3.80 0.83 -2.05; Cu -0.05 1.51 -4.13; Cu -3.83 0.80 -2.01; Cu -3.84 2.22 0.10; Cu -2.62 3.01 -2.02; Ru 0.84 -0.79 4.46; Ru 2.93 -2.98 2.33; Ru -1.71 -0.04 4.48; Ru 0.21 1.80 4.46; Ru -1.46 -4.05 2.34; Cu -0.05 -2.91 -4.11; Cu 5.05 0.10 0.10; Cu 2.51 1.51 -4.13; Cu -2.58 1.53 -4.12; Cu -5.19 0.18 0.06; Ru -4.64 -0.80 2.33; Ru -1.07 -2.60 4.47; Ru 2.74 1.04 4.44; Ru 4.84 -1.16 2.35; Cu 5.00 -1.38 -2.01; Cu 2.47 -2.86 -4.09; Cu 3.75 -0.68 -4.09; Cu -2.57 -2.88 -4.07; Ru -2.32 2.52 4.46; Cu -3.81 -0.68 -4.09; Cu 1.21 3.68 -4.09; Cu -1.33 3.71 -4.09; Ru 1.46 -3.33 4.46; Ru 3.37 -1.51 4.47; Ru -5.26 1.77 2.33; Ru -3.59 -1.87 4.48; Cu -0.04 0.03 -6.17; Ru -4.22 0.68 4.46; Cu 6.17 -2.15 0.10; Ru -0.22 0.33 6.60; Cu 1.21 -2.17 -6.16; Cu -1.31 -2.17 -6.15; Cu 2.49 0.02 -6.17; Cu 1.23 2.21 -6.17; Cu -2.56 0.04 -6.16; Cu -1.31 2.23 -6.17; Cu -5.09 1.50 -4.09; Cu -6.38 2.30 0.08; Ru 0.41 -2.23 6.62; Ru 2.30 -0.39 6.60; Ru -2.11 -1.50 6.64; Ru 1.67 2.15 6.60; Ru -2.75 1.06 6.62; Ru -0.86 2.88 6.62; Cu 3.74 -2.16 -6.15; Cu -3.84 2.22 -6.17; Ru 5.89 -2.22 4.48; Ru 2.93 -2.95 6.62; Ru -1.49 -4.06 6.63; Cu 5.02 0.03 -6.14; Cu -5.07 0.03 -6.17; Ru -4.65 -0.76 6.62; Ru -6.75 1.42 4.45; Ru 4.83 -1.12 6.64; Cu -0.04 -1.45 -8.22; Cu 1.23 0.74 -8.23; Cu -1.29 0.76 -8.22; Ru -5.28 1.78 6.62; Cu -2.56 -1.44 -8.19; Cu 2.47 -1.46 -8.22; Cu -0.02 2.94 -8.21; Ru 0.85 -0.77 8.73; Ru -1.67 -0.04 8.73; Ru 0.17 1.78 8.73; Cu 6.28 -2.16 -6.14; Cu -1.29 -3.65 -8.19; Cu 3.76 0.73 -8.21; Cu 2.52 2.91 -8.22; Cu 1.23 -3.65 -8.23; Cu -3.81 0.74 -8.23; Cu -2.57 2.94 -8.23; Cu -6.36 2.20 -6.16; Ru -1.05 -2.62 8.72; Ru 2.72 1.10 8.73; Ru -2.36 2.54 8.74; Ru 3.34 -1.45 8.73; Ru 1.46 -3.34 8.74; Ru -3.58 -1.81 8.72; Cu 5.01 -1.45 -8.19; Ru -4.21 0.71 8.74; Cu -1.31 -0.69 -10.25; Cu 1.21 -0.73 -10.29; Cu 0.00 1.47 -10.29; Cu -0.04 -2.91 -10.26; Cu 2.51 1.42 -10.29; Ru 5.83 -2.22 8.72; Cu -2.55 1.48 -10.31; Cu -2.56 -2.93 -10.20; Cu 3.73 -0.78 -10.25; Cu 1.29 3.63 -10.25; Cu -1.27 3.64 -10.26; Cu -0.07 0.02 10.98; Cu -3.83 -0.75 -10.26; Cu 2.48 -2.93 -10.31; Ru -6.79 1.41 8.73; Cu 2.49 -0.10 10.98; Cu -1.22 2.15 11.00; Cu 1.32 2.18 10.98; Cu 1.22 -2.15 11.00; Cu -2.68 -0.03 11.02; Cu -1.36 -2.11 11.12; Cu -5.07 1.44 -10.31; Cu -3.81 2.16 10.96; Cu 3.85 -2.33 11.02; Cu -5.12 -0.08 11.00; Cu 4.98 -0.15 11.12; Cu -6.28 2.28 11.02; Cu 6.44 -2.20 11.12"}, "run_times": ["relaxations with the learned potential PET-MAD, which propose the guest's sites, 3 runs (108 to 139 atoms): 132 to 231 s each on 16 vCPUs (AMD EPYC, Intel Xeon).", "r²SCAN relaxation, 14 runs (108 to 139 atoms): 95 to 987 s each on 8 vCPUs (AMD EPYC, Intel Xeon).", "r²SCAN single point, with a search for lower electronic states, in the DFT code, 3 runs (108 to 139 atoms): 354 to 890 s each on 16 vCPUs (AMD EPYC, Intel Xeon Platinum 8488C).", "PBEsol stresses of the perfect crystal, for its lattice, in the DFT code (1 atoms): 4 s on 16 vCPUs (AMD EPYC).", "PBEsol single point, with a search for lower electronic states, in the DFT code, 2 runs (108 atoms): 319 to 418 s each on 8 vCPUs (AMD EPYC).", "RPBE stresses of the perfect crystal, for its lattice, in the DFT code (1 atoms): 5 s on 16 vCPUs (AMD EPYC).", "RPBE single point, with a search for lower electronic states, in the DFT code, 2 runs (108 atoms): 466 to 1,382 s each on 8 vCPUs (AMD EPYC, Intel Xeon).", "r²SCAN single point, with a search for lower electronic states, in the DFT code, 11 runs (139 to 140 atoms): 58 to 116 s each on one H100.", "PBEsol single point, with a search for lower electronic states, in the DFT code, 5 runs (139 to 140 atoms): 26 to 37 s each on one H100.", "RPBE single point, with a search for lower electronic states, in the DFT code, 4 runs (139 to 140 atoms): 28 to 41 s each on one H100.", "RPBE single point, with a search for lower electronic states, in the DFT code, 2 runs (139 atoms): 28 to 43 s each on one H200.", "r²SCAN relaxation, 8 runs (139 to 140 atoms): 12 to 23 s each on one H100.", "PBEsol single point, with a search for lower electronic states, in the DFT code (139 atoms): 40 s on one H200."]}